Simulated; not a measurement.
{"material": "amorphous SiO₂/largely crystalline HfO₂ with an oxide layer of 75% Tc and 25% Ba", "family": "dipole layers between amorphous silica and largely crystalline hafnia", "design": {"dopant": "Tc", "codopant": "Ba", "share": 25}, "added_cations_1e14_per_cm2": {"Ba": 1.81, "Tc": 5.44}, "method": "Learned potentials made this structure. NEP89 quenched the two films, and PET-MAD relaxed them, and then, with every mass set to 25 u, melted the middle of the stack at 5000 K, held it at 3200 K for 4.5 ps, cooled it to 1400 K in 9 ps and then to 100 K, and relaxed it. r²SCAN at 500 eV (PAW, Γ point, dipole correction) then relaxed it for up to 12 steps, towards 0.12 eV/Å. Atoms tagged 0 stayed where the potentials put them, and those tagged 2 moved as one body. The undoped stacks' and crystalline oxides' values were calculated beforehand in the DFT code, with the same PAW files. A threshold shift is the vacuum step of a blank, which is the same stack with a layer of HfO₂, less this stack's. In trials with Tc alone, no chain of bonds joined the silica to the hafnia in 8 of 11 cells. The shift of such a cell is that of two separate faces with the oxide between them, and not of a bonded gate stack.", "check_against_measurements": "This method missed its check: for six elements, differences between mean shifts were 0.32 V off, where 0.25 was allowed and predicting no change gives 0.44. That supports a large change's direction, and not its size. The other quantities are unchecked. No measured shift was compared for Ba. No measured shift was compared for Tc.", "limits": "There is no silicon channel, gate metal or fixed charge, and the layer was put at the interface by hand. The potentials have no explicit long-range electrostatics. PET-MAD's energies favour large dipoles more than r²SCAN's do, so it probably exaggerates differences between layers. The slab's free faces can set its gap. The melt's height is fixed by an assumed volume for each oxide, which the added thickness mostly repeats.", "note": "This is one small glass. Its step scatters from glass to glass by 0.6 to 1.2 V, depending on the layer, so only the mean of many is a prediction. A state's shares are as the DFT code divides it among the atoms, and another division would give other shares.", "zero_of_the_shifts": "The blank only adds HfO₂ to HfO₂, which should shift nothing, yet its vacuum step lies 0.26 ± 0.05 V from that of the stack with no layer, for an unknown cause. So the zero of these shifts is unsure by about that much, and those from the blank were mostly more negative than the measured ones.", "r2SCAN": {"vacuum_step_hafnia_less_silica_eV": 0.094, "slab_gap_eV": 1.187, "highest_filled_state_shares": {"Si": 0.0, "O": 0.95, "Hf": 0.05, "Tc": 0.0, "Ba": 0.0}, "lowest_empty_state_shares": {"Si": 0.01, "O": 0.48, "Hf": 0.0, "Tc": 0.5, "Ba": 0.01}, "threshold_shift_V": -2.398, "largest_force_left_eV_per_angstrom": 0.289, "dopants": {"Ba": {"effective_coordination_number": 5.44, "oxygen_bond_angstrom": 2.72, "share_of_its_oxygens_on_Si": 0.45, "share_of_its_oxygens_on_Hf": 0.0}, "Tc": {"effective_coordination_number": 3.88, "oxygen_bond_angstrom": 1.721, "share_of_its_oxygens_on_Si": 0.12, "share_of_its_oxygens_on_Hf": 0.29}}, "Si_O_Si_bridges": 46, "oxygens_on_one_Si": 5, "O_O_bonds": 0}, "structure_from_the_learned_potentials": {"cell_angstrom": [10.5, 10.5, 32.0], "elements": "Si O Si Si Si O O Si O O Si O O O O O Si O Si O O O O Si O Si Si O O O O Si O O O Si Si Si O O O Si Si Si Si O Si O O O O O O Si O O Si O O O O O O O O O Si O O Si O O Hf Hf O O O O Hf O Hf O O O O O O O Hf O O O O Hf Hf O O O Hf Hf O O Hf Hf O O O Hf O O O O O O O Hf Hf O Hf O O O O O O O O Hf O Hf O Hf Hf O O Hf O Hf O Hf O Hf Hf O Tc O O O O O O O O Ba O Tc O O O O O Tc O O Tc O O O Ba O O O Tc Tc O", "tags": "0001010000011000011101010110001101000011101101101010110000110100111010112122212111221112112122221221222122112211222122111122111212112112212211111111111111111111111111111111111", "positions_angstrom": [[4.517, 4.554, 6.305], [3.075, 4.313, 6.999], [4.161, 9.939, 6.323], [7.481, 7.822, 12.516], [8.043, 7.101, 6.388], [4.345, 0.534, 10.315], [4.951, 3.144, 5.649], [3.866, 0.668, 8.803], [1.1, 3.578, 8.666], [8.564, 9.489, 8.754], [5.426, 1.963, 6.666], [8.385, 0.862, 10.769], [0.09, 1.345, 12.085], [9.339, 2.092, 8.394], [1.422, 2.11, 6.558], [8.844, 5.83, 5.792], [1.598, 0.598, 7.139], [6.205, 8.306, 13.434], [3.619, 0.49, 11.734], [7.718, 8.805, 11.228], [9.036, 8.365, 6.45], [4.954, 4.509, 11.652], [6.899, 2.22, 7.232], [9.204, 2.057, 11.556], [2.257, 0.732, 8.617], [5.57, 5.978, 11.313], [8.684, 9.802, 10.356], [7.51, 6.721, 7.886], [4.508, 1.939, 8.02], [8.569, 0.456, 6.497], [8.855, 7.73, 13.384], [10.221, 8.236, 14.131], [5.689, 4.797, 7.412], [4.386, 3.743, 14.094], [2.621, 10.382, 6.103], [6.006, 6.187, 8.185], [9.541, 4.578, 6.507], [8.461, 1.982, 7.012], [7.021, 6.324, 12.014], [5.757, 6.02, 9.736], [10.225, 9.511, 10.855], [9.264, 9.726, 7.287], [4.706, 3.222, 12.615], [2.37, 6.556, 14.091], [1.624, 3.633, 7.113], [2.13, 10.374, 11.667], [0.557, 10.31, 11.988], [5.227, 0.574, 5.851], [8.542, 2.712, 12.839], [0.638, 4.596, 6.248], [1.822, 3.161, 14.882], [5.017, 7.252, 7.464], [0.359, 9.583, 13.445], [4.645, 8.312, 12.938], [9.304, 4.631, 8.141], [4.519, 5.859, 5.314], [5.155, 7.275, 5.837], [0.322, 10.137, 7.331], [9.998, 8.384, 15.702], [4.376, 9.912, 12.689], [6.736, 7.377, 5.453], [0.819, 7.048, 13.918], [4.384, 8.617, 5.416], [4.37, 9.854, 7.962], [2.476, 5.166, 13.261], [9.688, 3.312, 10.594], [2.968, 4.287, 14.775], [8.979, 3.137, 5.991], [3.404, 7.819, 13.885], [10.008, 3.449, 9.026], [3.581, 2.022, 12.304], [2.687, 5.798, 15.507], [3.713, 2.992, 25.165], [1.958, 6.605, 22.496], [8.957, 1.581, 24.68], [3.716, 1.62, 26.64], [1.966, 4.11, 24.863], [3.747, 0.177, 22.808], [0.215, 2.996, 25.161], [7.203, 2.741, 22.985], [5.472, 1.309, 22.552], [0.048, 5.469, 22.508], [5.462, 1.582, 24.679], [3.711, 6.88, 26.611], [2.045, 5.152, 21.029], [0.184, 8.0, 22.982], [7.213, 8.385, 19.248], [1.968, 9.367, 24.851], [5.454, 6.557, 22.53], [5.44, 5.168, 20.993], [7.214, 4.441, 26.684], [1.936, 7.953, 21.048], [3.71, 4.438, 26.686], [0.217, 8.25, 25.132], [5.462, 5.588, 26.249], [8.962, 4.107, 24.869], [8.318, 5.698, 20.428], [3.72, 9.676, 26.67], [8.967, 0.326, 26.257], [0.246, 9.306, 21.297], [5.462, 4.108, 24.873], [0.216, 4.44, 26.678], [7.217, 8.247, 25.136], [3.746, 3.991, 21.381], [0.213, 6.88, 26.603], [5.459, 6.835, 24.657], [3.735, 2.721, 23.022], [8.924, 6.675, 22.534], [5.471, 9.365, 24.854], [1.966, 6.84, 24.653], [7.244, 6.031, 18.013], [9.021, 2.951, 21.144], [7.211, 1.622, 26.641], [0.218, 9.678, 26.67], [0.216, 1.621, 26.631], [8.964, 1.376, 22.53], [3.718, 8.248, 25.133], [7.211, 6.88, 26.612], [7.088, 3.942, 21.277], [3.668, 7.974, 22.99], [9.536, 1.587, 18.637], [5.476, 2.68, 21.071], [8.958, 6.836, 24.654], [7.22, 9.677, 26.675], [7.286, 5.431, 22.716], [7.498, 2.932, 15.207], [0.195, 0.219, 22.782], [1.965, 5.588, 26.242], [9.048, 7.973, 20.972], [7.211, 2.994, 25.166], [0.271, 2.719, 23.026], [7.174, 9.306, 21.341], [8.964, 5.588, 26.244], [1.98, 10.422, 21.033], [7.257, 8.013, 22.969], [5.469, 0.326, 26.258], [1.97, 1.584, 24.678], [0.446, 3.876, 21.319], [8.966, 9.365, 24.852], [1.969, 0.326, 26.255], [5.492, 10.425, 20.992], [1.999, 1.277, 22.573], [3.72, 9.234, 21.322], [7.225, 0.226, 22.829], [10.262, 9.371, 17.364], [7.574, 3.552, 19.076], [3.711, 3.759, 19.213], [4.205, 9.359, 16.396], [6.075, 2.34, 12.576], [7.979, 0.408, 14.063], [5.613, 2.22, 17.817], [4.595, 7.241, 11.706], [5.438, 7.953, 21.135], [10.04, 4.145, 14.334], [2.974, 1.5, 17.666], [4.051, 2.825, 17.806], [0.262, 9.447, 19.02], [9.319, 3.661, 16.879], [3.722, 5.465, 22.825], [3.807, 3.817, 16.402], [5.532, 1.15, 14.868], [3.468, 8.398, 17.616], [9.585, 7.297, 18.232], [3.663, 9.197, 19.141], [6.953, 1.748, 14.128], [4.21, 6.9, 17.691], [1.782, 8.256, 17.197], [2.029, 2.64, 21.086], [2.711, 0.738, 15.088], [8.923, 10.474, 21.0], [0.546, 0.186, 16.612], [10.467, 4.162, 19.272], [9.187, 3.218, 18.519], [8.146, 6.933, 19.099], [8.668, 9.842, 17.462]]}, "structure_after_r2SCAN": {"cell_angstrom": [10.5, 10.5, 32.0], "elements": "Si O Si Si Si O O Si O O Si O O O O O Si O Si O O O O Si O Si Si O O O O Si O O O Si Si Si O O O Si Si Si Si O Si O O O O O O Si O O Si O O O O O O O O O Si O O Si O O Hf Hf O O O O Hf O Hf O O O O O O O Hf O O O O Hf Hf O O O Hf Hf O O Hf Hf O O O Hf O O O O O O O Hf Hf O Hf O O O O O O O O Hf O Hf O Hf Hf O O Hf O Hf O Hf O Hf Hf O Tc O O O O O O O O Ba O Tc O O O O O Tc O O Tc O O O Ba O O O Tc Tc O", "tags": "0001010000011000011101010110001101000011101101101010110000110100111010112122212111221112112122221221222122112211222122111122111212112112212211111111111111111111111111111111111", "positions_angstrom": [[4.517, 4.554, 6.305], [3.075, 4.313, 6.999], [4.161, 9.939, 6.323], [7.578, 7.873, 12.552], [8.043, 7.101, 6.388], [4.364, 0.594, 10.303], [4.951, 3.144, 5.649], [3.866, 0.668, 8.803], [1.1, 3.578, 8.666], [8.564, 9.489, 8.754], [5.426, 1.963, 6.666], [8.451, 0.887, 10.78], [0.234, 1.43, 11.926], [9.339, 2.092, 8.394], [1.422, 2.11, 6.558], [8.844, 5.83, 5.792], [1.598, 0.598, 7.139], [6.3, 8.346, 13.465], [3.721, 0.558, 11.766], [7.836, 8.833, 11.252], [9.036, 8.365, 6.45], [4.985, 4.635, 11.76], [6.899, 2.22, 7.232], [9.287, 2.086, 11.549], [2.257, 0.732, 8.617], [5.634, 6.065, 11.335], [8.77, 9.829, 10.356], [7.51, 6.721, 7.886], [4.508, 1.939, 8.02], [8.569, 0.456, 6.497], [8.934, 7.766, 13.442], [10.209, 8.462, 14.235], [5.689, 4.797, 7.412], [4.259, 3.822, 14.166], [2.621, 10.382, 6.103], [6.006, 6.187, 8.185], [9.541, 4.578, 6.507], [8.461, 1.982, 7.012], [7.101, 6.383, 12.017], [5.777, 6.024, 9.743], [10.341, 9.584, 10.782], [9.264, 9.726, 7.287], [4.77, 3.347, 12.73], [2.428, 6.82, 14.208], [1.624, 3.633, 7.113], [2.248, 10.403, 11.744], [0.65, 10.377, 11.95], [5.227, 0.574, 5.851], [8.678, 2.685, 12.888], [0.638, 4.596, 6.248], [1.706, 3.511, 15.026], [5.017, 7.252, 7.464], [0.308, 9.728, 13.395], [4.756, 8.422, 12.941], [9.304, 4.631, 8.141], [4.519, 5.859, 5.314], [5.155, 7.275, 5.837], [0.322, 10.137, 7.331], [9.855, 8.807, 15.742], [4.58, 10.02, 12.655], [6.736, 7.377, 5.453], [0.885, 7.33, 14.195], [4.384, 8.617, 5.416], [4.37, 9.854, 7.962], [2.452, 5.426, 13.377], [9.653, 3.373, 10.584], [2.931, 4.548, 14.869], [8.979, 3.137, 5.991], [3.485, 8.014, 13.862], [10.008, 3.449, 9.026], [3.746, 2.088, 12.334], [2.858, 6.075, 15.6], [3.373, 3.964, 25.198], [1.596, 7.548, 22.521], [8.616, 2.553, 24.713], [3.375, 2.591, 26.672], [1.626, 5.082, 24.896], [3.395, 1.14, 22.854], [-0.126, 3.967, 25.193], [6.861, 3.711, 23.021], [5.12, 2.277, 22.596], [-0.315, 6.428, 22.482], [5.122, 2.553, 24.712], [3.371, 7.851, 26.643], [1.695, 6.1, 21.034], [-0.166, 8.961, 23.006], [6.945, 9.459, 19.277], [1.628, 10.338, 24.884], [5.107, 7.52, 22.566], [5.09, 6.127, 21.031], [6.874, 5.412, 26.717], [1.587, 8.895, 21.084], [3.37, 5.409, 26.718], [-0.123, 9.221, 25.164], [5.122, 6.56, 26.282], [8.622, 5.078, 24.901], [7.95, 6.674, 20.451], [3.379, 10.647, 26.702], [8.626, 1.297, 26.29], [-0.098, 10.268, 21.344], [5.121, 5.079, 24.906], [-0.124, 5.412, 26.711], [6.876, 9.218, 25.168], [3.399, 4.959, 21.41], [-0.127, 7.851, 26.636], [5.119, 7.806, 24.69], [3.384, 3.692, 23.042], [8.57, 7.642, 22.58], [5.131, 10.336, 24.887], [1.626, 7.811, 24.686], [6.803, 7.09, 18.1], [8.656, 3.904, 21.156], [6.871, 2.593, 26.674], [-0.122, 10.649, 26.702], [-0.125, 2.592, 26.663], [8.622, 2.347, 22.564], [3.378, 9.219, 25.166], [6.871, 7.852, 26.645], [6.746, 4.904, 21.327], [3.332, 8.93, 23.014], [9.034, 2.586, 18.322], [5.141, 3.642, 21.112], [8.618, 7.808, 24.687], [6.88, 10.648, 26.708], [6.942, 6.396, 22.753], [8.072, 2.565, 15.36], [-0.143, 1.184, 22.82], [1.625, 6.56, 26.275], [8.702, 8.923, 20.984], [6.871, 3.965, 25.199], [-0.071, 3.698, 23.031], [6.829, 10.292, 21.381], [8.623, 6.559, 26.277], [1.64, 11.371, 21.062], [6.924, 8.987, 22.997], [5.128, 1.297, 26.291], [1.629, 2.555, 24.711], [0.085, 4.821, 21.311], [8.626, 10.336, 24.885], [1.629, 1.297, 26.288], [5.128, 11.39, 21.032], [1.652, 2.242, 22.605], [3.379, 10.19, 21.383], [6.882, 1.202, 22.855], [10.084, 9.983, 17.328], [7.186, 4.547, 19.066], [3.403, 4.533, 19.214], [3.758, 9.481, 16.477], [6.229, 2.648, 12.834], [7.929, 0.268, 13.758], [5.368, 2.671, 18.327], [4.699, 7.362, 11.695], [5.118, 8.909, 21.16], [9.96, 4.436, 14.41], [2.727, 2.027, 18.032], [3.841, 3.318, 18.078], [-0.066, 10.311, 18.986], [8.796, 4.838, 16.791], [3.364, 6.426, 22.847], [3.794, 3.97, 16.454], [5.755, 1.276, 14.976], [3.059, 8.796, 17.902], [9.247, 8.158, 18.266], [3.305, 9.925, 19.181], [7.196, 1.729, 14.177], [3.771, 7.331, 18.277], [1.363, 8.581, 17.576], [1.671, 3.591, 21.096], [2.945, 1.248, 15.326], [8.598, 11.444, 21.036], [0.613, 0.547, 16.468], [10.079, 5.029, 19.215], [8.747, 4.232, 18.396], [7.78, 7.942, 19.161], [8.556, 10.622, 17.152]]}, "run_times": ["melt and quench of 2 cells with the learned potential PET-MAD, 64 runs (175 atoms): 2,248 to 10,662 s each on 4 vCPUs (AMD EPYC, Intel Xeon).", "r²SCAN relaxation, 127 runs (175 atoms): 218 to 2,602 s each on 16 vCPUs (AMD EPYC, Intel Xeon).", "HSE06 single point, 2 runs (175 atoms): 895 to 1,028 s each on 16 vCPUs (AMD EPYC)."]}